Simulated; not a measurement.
{"formula": "KMgBO3", "space_group": "P2_13", "property": "Pockels effect", "method": {"name": "r²SCAN perturbation theory for χ⁽²⁾, the Raman tensors, the Born charges and the vibrations at Γ, in a clamped cell at 0 K and at low optical frequency", "program": "The DFT code, with our own scripts for combining those by Veithen, Gonze and Ghosez's formula", "known_error": "In our tests on ten bulk crystals with gaps over 1.5 eV in r²SCAN, a main entry was typically 16% from the measured one and 0.6 to 1.3 times it, but three or four times off against films of AlN and GaN, and other entries were rougher."}, "notes": ["r is in Voigt's notation, with x, y and z along a, b and c. Symmetry gives the entries that aren't listed, and all change sign in the inverted crystal.", "Each largest value is over all polarisations of the light and directions of the field. The field's sense, which isn't given, is the one that makes r positive, and its parts' signs follow that.", "A field E changes the refractive index n by −n³rE/2.", "A direction in square brackets is a lattice vector's.", "The remaining notes are on the crystal's structure and ground state.", "The gap in r²SCAN is typically 20 to 30% too narrow, by our tests."], "values": {"largest_r_pm_per_V": 0.1, "largest_n3r_pm_per_V": 0.36, "largest_n3r_over_the_permittivity_along_the_field_pm_per_V": 0.06, "of_the_largest_r": {"light_polarised": "along [111]", "field": "along [111]", "electrons_part_pm_per_V": 0.1, "ions_part_pm_per_V": 0.0, "clamped_permittivity_along_the_field": 5.88, "vibrations_that_give_most": [{"frequency_cm-1": 123, "part_pm_per_V": -0.06, "kinetic_energy": "85% on K and 10% on O"}, {"frequency_cm-1": 212, "part_pm_per_V": 0.05, "kinetic_energy": "88% on O"}, {"frequency_cm-1": 134, "part_pm_per_V": -0.05, "kinetic_energy": "90% on K"}]}, "r_pm_per_V": {"r41": -0.09}, "electrons_parts_pm_per_V": {"r41": -0.09}, "ions_parts_pm_per_V": {"r41": 0.0}, "refractive_index": 1.54}, "structure": {"cell": {"a": 6.813}, "sites": [["K", "4a", 0.1152, 0.1152, 0.1152], ["Mg", "4a", 0.3939, 0.3939, 0.3939], ["B", "4a", 0.8444, 0.8444, 0.8444], ["O", "12b", 0.0047, 0.3345, 0.7891]], "relaxed_in": "r²SCAN", "starting_structure": "a measured one from the Crystallography Open Database"}, "ground_state": {"method": "r²SCAN", "program": "dft", "energy_above_hull_meV_per_atom": 1, "magnetic_order": "none"}, "notes_on_the_results": {"notes": ["The electrons' response keeps r²SCAN's own gap, which is about 5.1 eV on its k-mesh, though a mesh can miss the band edges. The cell is clamped, as above its acoustic resonances, so the part that a piezoelectric strain adds is left out.", "The product n³r is largest for about the same light and field as r.", "The ratio of n³r to the clamped permittivity along the field is largest for about the same light and field as r."]}, "run_times": {"this_property": ["r²SCAN DFPT Raman tensors and χ⁽²⁾ with their ground state (24 atoms, 3×3×3 k-mesh, further k-points of its own for the field's response): 41 s on 16 vCPUs (Intel Xeon).", "r²SCAN DFPT Γ-point phonons, permittivity and Born charges with their ground state (24 atoms, 32 k-points, further k-points of its own for the field's response): 35 s on 16 vCPUs (AMD EPYC).", "Together these used 20 vCPU-minutes."]}}